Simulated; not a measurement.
{"property": "capture of carriers at a defect's level", "host": "crystalline InGaZnO₄, with Ga and Zn ordered in rows", "formula": "InGaZnO4", "space_group": "P2/m", "defect": "Sb on a site of Ga", "symbol": "Sb_Ga", "level": "(+1/0)", "series": ["Capture at the levels of Sb_Ga in crystalline InGaZnO₄, with Ga and Zn ordered in rows", "Capture at the (+1/0) level of Sb_Ga in crystalline InGaZnO₄, with Ga and Zn ordered in rows, alone and with a neighbouring defect", "Capture at the (+1/0) level of defects on a site of Ga in crystalline InGaZnO₄, with Ga and Zn ordered in rows", "Capture at the (+1/0) level of Sb on a cation's site, in several hosts"], "method": "Every value is calculated by DFT, and not measured, in our plane-wave PAW DFT code. Each is under its method's name: the screened hybrid HSE06; DD-r²SCAN, which is r²SCAN with a share of 1/ε∞ = 0.247 of unscreened exact exchange; the middle-range hybrid HISS; or plain r²SCAN, whose gap is too narrow. The cell has 168 sites, on r²SCAN's lattice, with one mean-value k-point and smooth cutoffs centred on 510 eV (HSE06 and HISS) and 540 eV (DD-r²SCAN and r²SCAN). Each charge's start came from a search of many sites, shapes and spins in r²SCAN and HSE06. HSE06 relaxed those starts. To find two states that a downhill path joins, one charge's structure is then given the other charge and relaxed. Each method relaxed both states at those spins, and followed each along the line through the minima, with closed shells kept unpolarised. Lower electronic states were searched for at both minima's structures, and not at the other points. The points take a looser SCF tolerance than the default, which moved a test's energy by under 0.2 meV. Where the carrier leaves its orbital on the defect, the difference of the two curves is extended as a straight line. Levels have Kumagai and Oba's correction (Phys. Rev. B 89, 195205), and count from that method's own band edges. The ions beyond the cell are added, as a second vibration that a point charge displaces, to the relaxation energies, Huang–Rhys factors, light, barriers and cross-sections. Cross-sections follow Alkauskas, Yan and Van de Walle (Phys. Rev. B 90, 075202), on each method's anharmonic curves. All take HSE06's electron–phonon coupling with the bands within 26 meV of the edge, uncorrected for the cell's charge, and a point charge's Sommerfeld factor at HSE06's harmonic mean mass. That analysis is by our own code. There is no spin–orbit coupling, dispersion term, vibrational entropy or narrowing of the gap by vibrations.", "lab_check": {"result": "This kind missed most of the marks that were set before it was compared with measurements. Only its levels passed. The figures are HSE06's, mostly for Si, Ge and GaN, and no gate oxide or silicon nitride was checked.", "levels": "Passed in HSE06 and DD-r²SCAN, and missed in the other two. 55 of 57 were found, and missed by 0.13 eV on average (10% of the gap), and by up to 0.67. DD-r²SCAN's missed by 0.13, HISS's by 0.18 and r²SCAN's by 0.28. Differences within a host missed by 0.14 eV, which is 90% of their mean size, though those over 0.2 eV had the right sign in 93% of pairs. The only three in oxides (Ga₂O₃ and ZnO) were all about 0.4 eV too shallow (34 to 71% of their depth). HSE06's gaps of GaN and AlN are 8% too narrow, and the other hybrids' 5 to 16% too wide. Oxides' gaps may be further off.", "relaxation_energies": "Missed. 20 were too large by 0.17 eV on average (53% of the measured mean), as an offset and not a factor, and the other hybrids' were larger still. In GaN about 0.07 eV of that comes from how the measured ones are defined. Changes within a host were good to 28%, and those over 0.1 eV had the right sign in 96% of pairs. Ten phonon energies were 37% too low, largely as they leave out the ions beyond the cell.", "light": "Missed. All 16 energies were too low, by 0.45 eV on average (17%; DD-r²SCAN's missed by 12% and HISS's by 11%) and by up to 1.3 in ZnO, though changes over 0.2 eV within a host all had the right sign. Ten widths in GaN were within 11% on average, but their order was unreliable.", "cross_sections": "Missed badly. 30 of 44 got a value. The 16 that release under three times their relaxation energy were off by a median factor of 10, and by up to 10⁵. The other 14 were off by a median factor of about 6,000, and by up to 10¹⁰ or more, nearly all too low, as were all 7 at attractive centres.", "barriers": "Missed. The cross-sections' own had a value for only 11, which missed by 0.02 eV on average, or as much as their size. Of the 16 classical barriers on the curves, 8 were under 0.1 eV, and the rest were 0.12 to 2.3 eV. So a high barrier or a small cross-section here doesn't show that the real capture is slow."}, "known_error": "A random sample, of 69 levels of 25 defects, was repeated in HSE06 in a cell about twice as large, at one k-point. In gaps over 2 eV the levels moved by 0.3% of the gap on average, the relaxation energies by 1.5% of their mean and the barriers by 5% of theirs. In narrower gaps those were 1.3%, 7% and 27%, the last mostly in a few cases. Cross-sections typically moved under twofold, but at worst by over 10⁵ (in Ge). By the later, fuller set of those repeats, about one in nine distances between the minima, and one in seven Huang–Rhys factors, moved by 10% or more. Searching 26 crossings in all coordinates changed their barriers by about 20% of their mean, and lowered 5 by over 0.1 eV. In a small cell, VASP's HSE06 repeated 172 sums of the two relaxation energies to 0.3% of their mean in the wider gaps, and to 0.5% in the narrower. In one more it ended in another electronic state, and was 55% higher. A barrier that rests on an extended curve is rough. Searching 47 defects again, with three times the random moves, found a state that was over 0.1 eV lower at 5 of their 154 stable charges (3%), all in oxides.", "definitions": "Q is the mass-weighted distance along the straight line from the higher charge's minimum (x = 0) to the lower's (x = 1). A charge's relaxation energy is its energy at the other's structure above its own minimum. Its phonon energy is from the cell's curvature along Q about that minimum, and its Huang–Rhys factor counts the phonons in its relaxation. A barrier on the curves is the least classical energy at which the two states meet, with the carrier at its band's edge. Tunnelling or a crossing off the line can make a real activation energy far lower, and a repulsive centre's field adds to it. Marcus's is (released − λ)²/4λ, for the mean relaxation energy λ, where the two are within twofold. A capture is inverted if it releases more than the final charge's relaxation energy. Light's energies are vertical ones, between the level and that band's edge. They're given where they lie in the gap and both charges keep the carrier on the defect, and don't show that it glows. A width is at half height, for a Gaussian. It takes one vibration along the line for all those in the cell, and so is narrower than they would give wherever soft and stiff ones both take part. A cross-section is for direct capture by many phonons alone, into one final structure, and is the coefficient over √(3kT/m), with the density-of-states mass. It leaves out capture through excited or hydrogen-like states, other vibrations, Auger capture and light, so a real one can be far larger. The carrier is taken to be in its band, though many oxides trap holes by themselves. A host's atom between the sites, with an empty site beside it, has sometimes just swung aside by about 1 Å, with its bonds whole. A small v is a vacancy.", "notes_with_values_in_HSE06_unless_they_name_another_method": ["Some of these results are doubtful; see the notes after them."], "band_gap_eV": {"HSE06": 3.02, "DD-r²SCAN": 4.08, "HISS": 4.04, "r²SCAN": 1.79}, "level_above_valence_band_eV": {"HSE06": 2.5, "DD-r²SCAN": 3.15, "HISS": 3.12, "r²SCAN": 1.57}, "distance_between_the_minima_u½Å": {"HSE06": 3.4, "DD-r²SCAN": 3.3, "HISS": 4.09, "r²SCAN": 3.42}, "longest_move_of_an_atom_Å": {"HSE06": 0.22, "DD-r²SCAN": 0.22, "HISS": 0.52, "r²SCAN": 0.22}, "part_of_each_relaxation_energy_from_ions_beyond_the_cell_eV": 0.26, "states": [{"charge": 1, "net_spin_μB": 1, "structure_in_HSE06": "One Sb lies on a 5-fold site of Ga, with 5 O at 1.94 to 2.15 Å.", "relaxation_energy_eV": {"HSE06": 1.14, "DD-r²SCAN": 1.22, "HISS": 1.53, "r²SCAN": 0.99}, "phonon_energy_meV": {"HSE06": 24, "DD-r²SCAN": 27, "HISS": 30, "r²SCAN": 20}, "Huang_Rhys_factor": {"HSE06": 41.0, "DD-r²SCAN": 39.0, "HISS": 45.0, "r²SCAN": 39.0}}, {"charge": 0, "net_spin_μB": 0, "structure_in_HSE06": "One Sb lies 0.34 Å from a 5-fold site of Ga, with 5 O at 2.00 to 2.26 Å.", "relaxation_is_a_rough_one_from_an_extended_curve_in": "r²SCAN", "relaxation_energy_eV": {"HSE06": 0.89, "DD-r²SCAN": 1.01, "HISS": 1.14, "r²SCAN": 0.76}, "phonon_energy_meV": {"HSE06": 25, "DD-r²SCAN": 27, "HISS": 23, "r²SCAN": 23}, "Huang_Rhys_factor": {"HSE06": 29.0, "DD-r²SCAN": 32.0, "HISS": 43.0, "r²SCAN": 26.0}}], "electron_capture": {"reaction": "Sb_Ga(+1) + e⁻ → Sb_Ga(0)", "centre": "attractive", "energy_released_eV": {"HSE06": 0.52, "DD-r²SCAN": 0.94, "HISS": 0.92, "r²SCAN": 0.22}, "barrier_on_the_curves_eV": {"HSE06": 0.06, "DD-r²SCAN": 0.0, "HISS": 0.02}, "Marcus's_barrier_eV": {"HSE06": 0.06, "DD-r²SCAN": 0.01, "HISS": 0.03, "r²SCAN": 0.12}, "absorbed_light_that_frees_the_carrier_eV": {"HSE06": 1.65, "DD-r²SCAN": 2.16, "HISS": 2.44, "r²SCAN": 1.22}, "doubts_on_the_cross_section": "A value over 1.7e-13 cm² passes what s-wave scattering allows at 300 K, so it only shows that the capture is very fast.", "direct_multiphonon_cross_section_at_300_K_cm²": {"HSE06": 4.1e-13, "DD-r²SCAN": 3.3e-12, "r²SCAN": 3.4e-14}, "its_range_among_the_hybrids_in_decades": 0.9, "in_HSE06": {"coupling_eV_per_u½Å": 0.18, "coupling_taken_at": "Sb_Ga(0)", "Sommerfeld_factor_at_300_K": 6.9, "coefficient_at_300_K_cm³_per_s": 9.5e-06, "cross_section_cm²": {"150 K": 4.3e-13, "450 K": 3.8e-13}, "its_activation_energy_near_300_K_eV": 0.0}}, "hole_capture": {"reaction": "Sb_Ga(0) + h⁺ → Sb_Ga(+1)", "centre": "neutral", "energy_released_eV": {"HSE06": 2.5, "DD-r²SCAN": 3.15, "HISS": 3.12, "r²SCAN": 1.57}, "barrier_rests_on_an_extended_curve_in": "DD-r²SCAN", "barrier_on_the_curves_eV": {"r²SCAN": 0.09}, "Marcus's_barrier_eV": {"HSE06": 0.55, "DD-r²SCAN": 0.93, "HISS": 0.6, "r²SCAN": 0.14}, "emitted_light_eV": {"HSE06": 1.37, "DD-r²SCAN": 1.93, "HISS": 1.6, "r²SCAN": 0.58}, "its_width_at_0_K_eV": {"HSE06": 0.47, "DD-r²SCAN": 0.49, "HISS": 0.5, "r²SCAN": 0.44}, "doubts_on_the_cross_section": "The coupling along the line is very weak, as it is where symmetry forbids it, so other vibrations, or a band just past the edge, may carry the capture.", "direct_multiphonon_cross_section_at_300_K_cm²": {"HSE06": 6.3e-23, "DD-r²SCAN": "under 1e-24", "r²SCAN": 7e-19}, "in_HSE06": {"coupling_eV_per_u½Å": 0.0004, "coupling_taken_at": "Sb_Ga(+1)", "Sommerfeld_factor_at_300_K": 1.0, "coefficient_at_300_K_cm³_per_s": 5.1e-16, "cross_section_cm²": {"150 K": 4.3e-24, "450 K": 5.8e-22}, "its_activation_energy_near_300_K_eV": 0.13}}, "agreement_between_methods": {"the_level_lies": {"in the gap's upper half": "HSE06, DD-r²SCAN, HISS and r²SCAN"}, "the_lower_barrier_on_the_curves_is": {"the electron's": "HSE06, DD-r²SCAN and HISS", "neither, within 0.05 eV or both too high": "r²SCAN"}, "the_electron's_capture_is": {"not inverted": "HSE06, DD-r²SCAN, HISS and r²SCAN"}, "the_hole's_capture_is": {"inverted": "HSE06, DD-r²SCAN, HISS and r²SCAN"}, "range_of_λ_among_the_hybrids_as_percent_of_its_mean": 28}, "atoms_in_HSE06": {"orbital_that_takes_the_carrier": "By Löwdin's projections at x = 0.5 and one k-point, which can make like atoms differ, it has 32% on Sb1 (mostly s), 12% on O4 (mostly p), 12% on O3 (mostly p), 8% on O2 (mostly p) and 5% on O5 (mostly p), and 5% on the half of the atoms that is furthest from the defect.", "bonds_and_near_distances_that_change_most_Å_from_+1_to_0": ["Ga1–O7 2.242 → 2.421", "Ga2–O6 2.237 → 2.400", "Zn2–O4 2.384 → 2.229", "Zn1–O3 2.379 → 2.234", "O4–Sb1 2.020 → 2.159", "O3–Sb1 2.019 → 2.155"], "columns": "atom | place at x = 0, in Å from the defect's middle | move to x = 1, in Å | moments at x = 0 and 1, in μB | Bader charges likewise", "nearest_atoms": ["Sb1 | 0.00 0.00 0.00 | -0.15 -0.09 0.01 | 0.29 0.00 | 2.52 2.06", "O1 | 1.67 0.97 -0.17 | -0.09 -0.06 -0.03 | 0.03 0.00 | -1.31 -1.32", "O2 | 0.12 0.07 2.01 | 0.03 0.02 0.09 | 0.09 0.00 | -1.31 -1.33", "O3 | -1.60 1.21 -0.23 | -0.12 0.13 -0.11 | 0.14 0.00 | -1.30 -1.34", "O4 | 0.25 -1.99 -0.23 | 0.06 -0.18 -0.12 | 0.14 0.00 | -1.30 -1.34", "O5 | 0.15 0.09 -2.15 | -0.03 -0.02 -0.08 | 0.06 0.00 | -1.32 -1.34", "Zn1 | -1.60 1.07 -2.60 | 0.00 0.03 0.05 | 0.00 0.00 | 1.35 1.36", "Zn2 | 0.13 -1.92 -2.60 | 0.03 -0.02 0.05 | 0.00 0.00 | 1.35 1.36", "Ga1 | 1.88 -2.87 0.05 | 0.02 -0.04 0.03 | 0.02 0.00 | 1.98 1.97", "Ga2 | -1.54 3.06 0.05 | -0.03 0.04 0.03 | 0.02 0.00 | 1.98 1.97", "O6 | -1.49 2.98 -2.19 | 0.00 0.06 -0.13 | 0.01 0.00 | -1.33 -1.34", "O7 | 1.84 -2.78 -2.19 | 0.06 -0.04 -0.15 | 0.01 0.00 | -1.33 -1.34"]}, "curves_in_HSE06": {"columns": "x | Q in u½Å | the cell's energy in eV above its own minimum, of Sb_Ga(+1) | of Sb_Ga(0). Brackets mark a point that the curve leaves out, as one charge's electrons are changing their state there or before it, and a dash one that wasn't obtained.", "points": ["-2.08 | -7.07 | 2.499 | –", "-1.00 | -3.42 | 0.442 | (1.386)", "-0.41 | -1.38 | 0.109 | (0.970)", "0.00 | 0.00 | 0.000 | 0.631", "0.25 | 0.85 | 0.052 | 0.401", "0.50 | 1.70 | 0.215 | 0.195", "0.75 | 2.55 | 0.492 | 0.052", "1.00 | 3.40 | 0.876 | 0.000", "1.42 | 4.81 | 1.726 | 0.155", "1.82 | 6.17 | 2.739 | 0.601", "2.25 | 7.64 | (3.914) | 1.389", "2.72 | 9.24 | – | 2.580"]}, "host_crystal": {"primitive_cell_Å": ["6.6346 0.0248 0.0275", "-1.6479 2.8543 0.0000", "1.6985 0.9806 8.6074"], "supercell_matrix": [[-2, -3, 1], [0, 3, -1], [-1, -3, -1]], "nearest_image_Å": 13.2, "means_over_directions_in_r²SCAN": {"optical_permittivity": 4.05, "static_permittivity": 11.9, "mean_longitudinal_optical_phonon_meV": 70}, "masses_of_one_band_and_valley_in_HSE06": {"electron": {"density_of_states": 0.25, "harmonic_mean": 0.25}, "hole": {"density_of_states": 2.1, "harmonic_mean": 1.7}}}, "notes_on_the_results": {"notes_with_values_in_HSE06_unless_they_name_another_method": ["Sb_Ga(+1) is never the lowest charge (a negative U), by at least 0.10 eV: +2 and 0 are equal at 2.61 eV from the valence band's edge.", "In HISS an atom ended over 0.25 Å from its start, so the values are for another structure than HSE06's."]}, "run_times": ["HSE06 relaxation and search for lower electronic states in our DFT code, 3 runs (168 atoms): 30 to 38 s each on one H200.", "HSE06 in our DFT code: both charges' relaxations, the points of both curves, and the searches for lower electronic states (168 atoms): 202 s on one H200.", "HSE06 relaxation of the perfect supercell, and band edges in the primitive cell, in our DFT code (168 atoms): 20 s on one H200.", "HSE06 electron–phonon couplings with the band edges in our DFT code (168 atoms): 155 s on one H200.", "DD-r²SCAN in our DFT code: both charges' relaxations, the points of both curves, and the searches for lower electronic states (168 atoms): 287 s on one H200.", "DD-r²SCAN relaxation of the perfect supercell, and band edges in the primitive cell, in our DFT code (168 atoms): 27 s on one H200.", "HISS in our DFT code: both charges' relaxations, the points of both curves, and the searches for lower electronic states (168 atoms): 333 s on one H200.", "HISS relaxation of the perfect supercell, and band edges in the primitive cell, in our DFT code (168 atoms): 41 s on one H200.", "r²SCAN in our DFT code: both charges' relaxations, the points of both curves, and the searches for lower electronic states (168 atoms): 836 s on 32 vCPUs (AMD EPYC).", "r²SCAN relaxation of the perfect supercell, and band edges in the primitive cell, in our DFT code (168 atoms): 18 s on 32 vCPUs (AMD EPYC)."]}